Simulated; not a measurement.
{"formula": "La2AlN3", "space_group": "C2/c", "property": "orbital make-up of the electronic states", "method": {"name": "r²SCAN, with Löwdin's projections of the states", "program": "our DFT code", "known_error": "In our tests on 61 crystals, our DFT code and VASP agreed within 0.05 eV on a centre and 1 point on a share nine times in ten, but another choice of orbitals often changes a share by 10 to 60% of itself, and typically moves a centre by 0.1 eV, or by 0.3 for an early metal's d and 0.7 for a metal's p."}, "notes": ["Our DFT code projects the states on free atoms' orbitals, made orthogonal by Löwdin's method, and our own script averages over energy, so counts and shares are approximate.", "A shell's centre is the mean energy of the middle 80% of its filled states, over all its element's atoms, and its marks are the means around their 10% and 90% points. Its count includes its share of the bonds, so a formally empty shell has one too.", "Energies are from the valence-band top, and states are counted down to −12 eV. A shell may have gaps between its marks, so its centre is a mean and needn't be a level. Weight in a distant band can pull a mark far out, and the centre too.", "The shares of the highest filled and the lowest empty state are means over any states that are degenerate with them. Those within 0.3 eV can differ, since a flatter band nearby can outweigh that state.", "The rest of the states lies in shells that aren't named, such as most elements' outer s, or in no orbital, as between the atoms. Most metals' empty p shells aren't projected on, so their neighbours' counts and shares take in part of that weight.", "The d shell of La is wide enough to take in part of the neighbours' states, so its weight in the filled states can be too high.", "The f shell of La is empty in the free atom, so its count is mixed in from other states, and its weight in the filled states depends much on the projection.", "r²SCAN puts the empty f levels of La too low, so their share of the lowest empty states can be too high.", "The remaining notes are on the crystal's structure and ground state.", "The gap in r²SCAN is typically 20 to 30% too narrow, by our tests."], "caution": "Some of these results are doubtful; see the notes after them.", "values": {"filled_shells": {"La 5d": {"electrons_per_atom": 1.4, "centre_eV": -1.87, "lower_mark_eV": -4.8, "upper_mark_eV": -0.6}, "La 4f": {"electrons_per_atom": 0.2, "centre_eV": -1.11, "lower_mark_eV": -3.7, "upper_mark_eV": -0.2}, "Al 3p": {"electrons_per_atom": 0.9, "centre_eV": -3.27, "lower_mark_eV": -10.1, "upper_mark_eV": -1.4}, "N 2p": {"electrons_per_atom": 4.2, "centre_eV": -1.54, "lower_mark_eV": -3.6, "upper_mark_eV": -0.4}}, "shares_within_0.3_eV_of_the_valence_band_top_percent": {"N 2p": 83, "La 5d": 6, "La 4f": 6, "the rest": 5}, "shares_within_0.3_eV_of_the_conduction_band_bottom_percent": {"La 5d": 73, "N 2p": 11, "La 4f": 9, "Al 3p": 2, "the rest": 5}, "shares_of_the_highest_filled_state_percent": {"N 2p": 85, "La 4f": 8, "La 5d": 3, "the rest": 4}, "shares_of_the_lowest_empty_state_percent": {"La 5d": 77, "N 2p": 11, "La 4f": 5, "Al 3p": 2, "the rest": 5}}, "structure": {"cell": {"a": 5.668, "b": 10.857, "c": 11.972, "beta": 92.86}, "sites": [["La", "8f", 0.2434, 0.1053, 0.425], ["La", "8f", 0.2438, 0.206, 0.8502], ["Al", "8f", 0.2363, 0.4994, 0.3347], ["N", "4e", 0, 0.5855, 0.25], ["N", "4e", 0, 0.9995, 0.25], ["N", "8f", 0.178, 0.3285, 0.369], ["N", "8f", 0.2213, 0.0984, 0.0341]], "relaxed_in": "r²SCAN", "starting_structure": "a calculated one from the Alexandria database"}, "ground_state": {"method": "r²SCAN", "program": "our DFT code", "energy_above_hull_meV_per_atom": 0, "magnetic_order": "none"}, "notes_on_the_results": {"notes": ["What a shell has below the lowest energy that is counted, as in the 2s bands of N, O and F, is left out, so its count can be short. That limit may run through a band here, so the marks and centres of Al 3p may depend on it."]}, "run_times": {"this_property": ["Our DFT code, r²SCAN single point with density of states (24 atoms, 75 k-points, 605-point k-mesh for the density of states): 55 s on 16 vCPUs (AMD EPYC)."]}}